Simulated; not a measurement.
{"material": "amorphous Al₆₁P₂₅Si₁₄ oxide", "family": "silicate glasses and oxynitrides", "design": {"base": "Al", "second": "Si", "second_percent": 14, "third": "P", "third_percent": 25, "fourth": null, "fourth_percent": 0, "nitrogen": 0}, "nominal_atomic_percent": {"Al": 21.63, "O": 64.54, "P": 8.87, "Si": 4.96}, "method": "One cell of this glass, which learned potentials quenched from the melt and DFT then relaxed. One cell's values scatter about the glass's. Springs kept the hot anions from pairing. So fast a quench leaves more disorder than a real glass has, and the composition may really crystallise or unmix. VASP then calculated the cells in r²SCAN+rVV10 at one k-point, without spin. A cell counts as relaxed if no force is over 0.15 eV/Å. A learned potential proposes how the ions follow a strain or a field, and directions in which it slides are pinned. That can leave one cell's modulus a fifth too high. The moduli are Voigt's averages, an upper bound. Neighbours are counted within 1.32 times the cation's usual distance to its three nearest anions, and their means are over the cations. The mean bond length averages each kind of bond's median. The formation energy is from the elements' crystals and molecules, whose runs had their own cutoff and k-meshes, with no correction. The electrons' responses are plain r²SCAN's. The spectrum is of independent electrons on a finer mesh, with the empty bands raised by HSE06's shift. Tauc's line is fitted where α is 30,000 to 200,000 per cm, and no gap is given where it ends well below the cells' lowest transitions. The index is at 633 nm, from ε∞ in a finite field, with that spectrum's dispersion.", "check_against_measurements": {"summary": "Against measurements on dense films and bulk glasses of oxides and oxynitrides, this method's mean error, and its root-mean-square error in a change, were: density 1% low and 5% (45 cases); Young's modulus 18% low and 21% (29 cases); index 1% high and 3% (34 cases); dielectric constant κ 3% low and 37% (76 cases); Tauc gap 13% low and 23% (31 cases, and 1 with no value). Over amorphous materials of all sorts, they were 1% high and 2% for 50 bond lengths, and 1% high and 13% for 53 coordination numbers. No formation energy or thermal conductivity was compared.", "properties": {"density": {"bar": "met", "least_change_taken_as_resolved": "12%"}, "Young's modulus": {"bar": "missed, with an error in a change of 21% (23% among films), against a bar of 11% and 64% for predicting no change", "least_change_taken_as_resolved": "26%"}, "refractive index": {"bar": "missed, with an error in a change of 4.1% among films, against a bar of 3.5% and 19% for predicting no change", "least_change_taken_as_resolved": "7%"}, "dielectric constant κ": {"bar": "missed, with an error in a change of 37% (45% among films), against a bar of 15% and 90% for predicting no change", "least_change_taken_as_resolved": "45%"}, "Tauc gap": {"bar": "missed, with an error in a change of 23%, against a bar of 9% and 39% for predicting no change", "least_change_taken_as_resolved": "26%"}, "mean bond length": {"bar": "missed, with an error in a change of 2.7% among films, against a bar of 2% and 22% for predicting no change", "least_change_taken_as_resolved": "4%"}, "mean coordination number": {"bar": "missed, with an error in a change of 13% (15% among films), against a bar of 10% and 69% for predicting no change", "least_change_taken_as_resolved": "17%"}}}, "atoms_in_the_cell": {"Al": 21, "O": 64, "P": 9, "Si": 5}, "density_g_per_cm3": 2.93, "youngs_modulus_gpa": 112.994, "mean_coordination": 4.4, "mean_bond_length_angstrom": 1.716, "formation_energy_ev_per_atom": -2.937, "bulk_modulus_gpa": 84.844, "shear_modulus_gpa": 44.206, "failures": [], "structure_from_the_learned_potential": {"cubic_cell_side_angstrom": 10.431, "positions_angstrom": {"Al": [[3.834, 2.445, 9.614], [10.29, 0.483, 6.201], [7.695, 4.105, 6.189], [2.191, 5.269, 6.46], [5.64, 0.735, 7.686], [6.15, 1.94, 4.411], [0.453, 1.469, 9.418], [5.222, 8.592, 2.86], [7.764, 8.968, 6.674], [2.737, 9.439, 4.759], [7.682, 7.339, 3.822], [8.948, 2.226, 4.07], [5.386, 8.392, 5.859], [0.193, 8.819, 3.96], [4.55, 2.979, 6.547], [1.748, 1.835, 4.393], [0.933, 9.031, 10.281], [8.409, 0.151, 10.001], [2.253, 7.49, 1.97], [6.834, 5.365, 10.026], [0.023, 6.327, 0.157]], "O": [[4.334, 4.673, 2.79], [2.352, 3.342, 3.651], [2.938, 0.619, 4.285], [1.368, 5.44, 9.74], [7.997, 8.87, 9.658], [0.948, 6.445, 6.066], [0.836, 9.736, 5.328], [3.027, 1.588, 1.849], [7.058, 8.844, 2.781], [6.013, 4.377, 6.575], [2.194, 2.213, 8.905], [1.857, 8.312, 3.513], [9.51, 9.611, 2.917], [10.156, 10.318, 9.817], [4.841, 1.526, 0.336], [0.937, 2.058, 0.591], [0.115, 5.274, 3.802], [3.294, 3.867, 0.115], [3.07, 5.318, 4.884], [4.632, 3.335, 4.747], [6.018, 6.737, 3.499], [9.978, 5.088, 1.286], [3.732, 7.985, 8.518], [2.272, 5.692, 1.566], [8.3, 5.854, 2.938], [5.367, 1.758, 2.804], [3.71, 4.765, 7.353], [5.383, 8.1, 0.011], [8.235, 3.11, 7.542], [7.194, 3.625, 9.775], [7.541, 3.024, 4.836], [0.599, 7.694, 1.137], [7.183, 1.16, 8.847], [3.791, 6.12, 10.032], [8.793, 10.296, 6.649], [4.882, 2.416, 8.22], [6.121, 9.508, 7.119], [5.607, 1.507, 6.051], [2.755, 2.307, 6.251], [4.119, 7.265, 2.215], [6.06, 5.528, 1.11], [8.421, 6.344, 9.88], [1.798, 9.537, 8.674], [10.251, 7.674, 9.272], [9.18, 3.426, 2.824], [9.184, 2.144, 9.634], [4.094, 0.053, 8.438], [1.115, 4.062, 7.147], [8.834, 5.341, 5.827], [3.176, 9.153, 6.521], [7.098, 8.133, 5.3], [4.914, 6.854, 6.418], [9.505, 7.524, 4.529], [4.504, 8.903, 4.435], [8.36, 7.562, 7.602], [10.375, 1.903, 5.089], [0.462, 1.462, 7.563], [5.959, 5.882, 8.655], [1.593, 10.137, 1.152], [7.868, 0.405, 1.173], [2.79, 8.226, 0.312], [7.732, 0.9, 3.741], [0.789, 1.339, 2.916], [4.602, 9.992, 1.915]], "P": [[1.523, 1.131, 1.625], [4.521, 1.058, 1.758], [3.554, 4.172, 4.019], [3.147, 9.377, 8.014], [8.702, 7.671, 9.064], [4.047, 7.684, 10.036], [2.615, 5.205, 0.168], [9.475, 4.91, 2.702], [7.907, 2.598, 8.921]], "Si": [[8.049, 10.162, 2.598], [5.191, 5.991, 2.345], [10.085, 6.113, 5.197], [1.664, 2.596, 7.393], [5.17, 5.583, 7.307]]}}, "structure_relaxed_by_dft": {"cubic_cell_side_angstrom": 10.443, "positions_angstrom": {"Al": [[3.846, 2.462, 9.624], [10.297, 0.474, 6.211], [7.696, 4.112, 6.195], [2.19, 5.274, 6.471], [5.645, 0.747, 7.691], [6.147, 1.958, 4.409], [0.457, 1.46, 9.422], [5.234, 8.603, 2.859], [7.766, 8.975, 6.693], [2.742, 9.442, 4.767], [7.693, 7.346, 3.833], [8.95, 2.234, 4.08], [5.393, 8.407, 5.865], [0.191, 8.826, 3.967], [4.56, 2.989, 6.555], [1.743, 1.83, 4.387], [0.943, 9.045, 10.289], [8.421, 0.149, 10.006], [2.26, 7.506, 1.969], [6.838, 5.366, 10.043], [0.021, 6.338, 0.165]], "O": [[4.324, 4.685, 2.802], [2.36, 3.334, 3.656], [2.932, 0.613, 4.299], [1.361, 5.442, 9.754], [8.01, 8.881, 9.67], [0.948, 6.451, 6.087], [0.83, 9.739, 5.337], [3.034, 1.579, 1.85], [7.068, 8.858, 2.794], [6.013, 4.386, 6.577], [2.212, 2.204, 8.911], [1.858, 8.325, 3.513], [9.527, 9.622, 2.921], [10.17, 10.323, 9.832], [4.838, 1.534, 0.337], [0.945, 2.056, 0.579], [0.117, 5.288, 3.817], [3.29, 3.88, 0.1], [3.063, 5.309, 4.895], [4.643, 3.34, 4.749], [6.03, 6.749, 3.495], [9.998, 5.113, 1.308], [3.758, 8.013, 8.534], [2.28, 5.707, 1.559], [8.312, 5.858, 2.959], [5.368, 1.765, 2.804], [3.711, 4.776, 7.361], [5.39, 8.094, 0.024], [8.221, 3.106, 7.543], [7.227, 3.635, 9.789], [7.542, 3.038, 4.834], [0.607, 7.711, 1.135], [7.182, 1.17, 8.863], [3.78, 6.133, 10.027], [8.806, 10.296, 6.681], [4.894, 2.43, 8.229], [6.12, 9.527, 7.122], [5.624, 1.516, 6.056], [2.778, 2.311, 6.256], [4.119, 7.278, 2.222], [6.049, 5.518, 1.108], [8.413, 6.357, 9.9], [1.809, 9.539, 8.684], [10.252, 7.678, 9.291], [9.203, 3.44, 2.846], [9.199, 2.134, 9.621], [4.092, 0.066, 8.423], [1.12, 4.051, 7.142], [8.843, 5.344, 5.843], [3.171, 9.151, 6.53], [7.107, 8.141, 5.313], [4.924, 6.872, 6.433], [9.514, 7.534, 4.536], [4.512, 8.912, 4.438], [8.361, 7.567, 7.621], [10.384, 1.89, 5.09], [0.481, 1.445, 7.566], [5.961, 5.876, 8.669], [1.601, 10.156, 1.139], [7.878, 0.401, 1.168], [2.8, 8.238, 0.311], [7.742, 0.907, 3.738], [0.795, 1.341, 2.906], [4.619, 10.011, 1.918]], "P": [[1.529, 1.134, 1.617], [4.528, 1.061, 1.759], [3.554, 4.17, 4.028], [3.155, 9.39, 8.019], [8.707, 7.678, 9.081], [4.055, 7.693, 10.048], [2.614, 5.216, 0.162], [9.492, 4.923, 2.719], [7.918, 2.601, 8.928]], "Si": [[8.063, 10.174, 2.598], [5.192, 5.995, 2.35], [10.094, 6.126, 5.216], [1.68, 2.588, 7.398], [5.173, 5.593, 7.315]]}}, "run_times": ["melt and quench on the learned potential PET-MAD-S 1.6 (with VASP's single points, to correct its pressure), 6 runs (99 to 104 atoms): 5,764 to 6,288 s each on 4 vCPUs (AMD EPYC).", "r²SCAN+rVV10 relaxation in VASP, 6 runs (99 to 104 atoms): 191 to 401 s each on 16 vCPUs (AMD EPYC, Intel Xeon).", "r²SCAN response to a field in VASP, 4 runs (99 to 104 atoms): 977 to 1,366 s each on 16 vCPUs (AMD EPYC).", "r²SCAN+rVV10 force constants in VASP, 4 runs (99 to 104 atoms): 395 to 667 s each on 16 vCPUs (AMD EPYC, Intel Xeon).", "r²SCAN+rVV10 elastic constants in VASP, 6 runs (99 to 104 atoms): 562 to 1,128 s each on 16 vCPUs (AMD EPYC, Intel Xeon).", "HSE06 levels in VASP, 4 runs (99 to 104 atoms): 111 to 160 s each on 16 vCPUs (AMD EPYC, Intel Xeon).", "r²SCAN optical spectrum in VASP, 4 runs (99 to 104 atoms): 382 to 543 s each on 16 vCPUs (AMD EPYC, Intel Xeon)."]}